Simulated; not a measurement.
{"material": "A free film of α (corundum, R-3c) Al2O3 with (01-12) faces, 8 layers of cations thick, at its crystal's own lattice, with 1 × (HCl taken up) on each face of the cell", "series": ["A free film of α (corundum, R-3c) Al2O3 with (01-12) faces, 8 layers of cations thick, at its crystal's own lattice, with both faces ended alike. What changes is the ending."], "method": "Plane-wave PAW DFT in VASP 6.6.1, with static nuclei and a 600 eV cutoff, on a neutral periodic film of Al16O24Cl2H2 with 14 Å of vacuum and a dipole correction. It was cut from the crystal's r²SCAN+rVV10 structure (indexed on a cell of 4.750, 4.750 and 12.963 Å at 90.0°, 90.0° and 120.0°), with a face of 4.750 × 5.118 Å at 90.0°. Energies are on a 3×3 k-mesh. Levels are on a 4×4 one with Γ, which can miss a band's edge, and so are HSE06's energies, as differences from r²SCAN+rVV10's. One-shot HSE06 is HSE06's energy and levels on r²SCAN+rVV10's orbitals, without self-consistency. There is no vibrational energy, substrate or electrode. The learned potential PET-MAD, with an electrostatic term of ours, relaxed 580 arrangements of a face on 2 cuts of the crystal, with the inside held, and then 45 whole films. With its steps, r²SCAN+rVV10 relaxed 2 structures, and this is the lowest that keeps the phase. The others ended +0.19 eV from it. No larger cell was searched, and no other phase unless the film fell into it. Every atom was free, with no symmetry. The other functionals' values are single points on that structure and on its crystal's. By our own marks, a film keeps its phase if at most a twentieth of its middle layers' bonds break, as few are new, and as vectors they lie within 0.35 Å of the crystal's on average. A bond that moves by over 1.2 Å counts as broken.", "known_errors": ["We have no measured energy for this sort of ending.", "The crystals' ionisation energies in HSE06, one-shot or self-consistent, against 9 from photoemission on oxides and GaN: 7% off on average (our mark is 10%), and 3 are too large in size; the changes between them are 71% off (mark 50%), and 24 of 27 go the right way. This missed our marks.", "A search with twice the effort, from another seed, found a lower form, by over 0.02 J/m², in 3 of 34 films with an ending or moved ions that keep their phase. The largest gain was 0.09 J/m², or 8% of their mean surface energy.", "The records give the forms so found, but a film with no such start may have missed as much.", "With hydrogen on the faces, the levels depend on which of several nearly tied arrangements is lowest. In 33 of our first 94 watered films with several forms, those within 0.1 eV of each other differed by over 0.5 eV in the vacuum's step, and by up to 1.9 eV, or 30% of an ionisation energy.", "In PBEsol, Quantum ESPRESSO's energies for each area differ from VASP's by 1.1% on average, in 82 of our bare films.", "On average over the 27 of our bare Al2O3 films that had both, one-shot HSE06 differs from self-consistent HSE06 by 0.2% in the energy for each area, +0.06 eV (+0.8%) in the ionisation energy and -0.01 eV (-0.2%) in the gap."], "thickness_at_the_crystal's_density_nm": 1.39, "r²SCAN+rVV10_phase": "Of the 64 bonds that its middle has as cut, it has broken 0, and it has made 0 new. As vectors they lie 0.03 Å from the crystal's. The coordination there is 5.8. So it keeps its phase.", "energies": {"about": "The film's energy over that of its crystal and the gases, for the area of its two faces, so it's their mean. The cell takes up 2 HCl, as free molecules at 0 K.", "surface_energy_J_per_m2": {"r²SCAN+rVV10": 0.841, "r²SCAN": 0.721, "PBEsol": 0.629, "LDA": 0.635, "one-shot HSE06": 0.671, "spread_as_percent_of_the_main_value": 25}, "the_compound's_usual_phase": "α (corundum, R-3c)", "the_film's_energy_over_that_phase's_crystal_and_the_gases_meV_per_cation": {"r²SCAN+rVV10": 159.5, "r²SCAN": 136.8, "PBEsol": 119.3, "LDA": 120.5, "one-shot HSE06": 127.2}, "coverage": "4.11 × (HCl taken up) per nm²", "energy_of_the_change_from_the_bare_film_eV": {"for": "each (HCl taken up)", "r²SCAN+rVV10": -2.043, "r²SCAN": -1.869, "PBEsol": -1.828, "LDA": -2.122, "one-shot HSE06": -1.716, "methods_agree_on_the_sign": "yes"}}, "r²SCAN+rVV10_stress": {"about": "The film's stress beyond its crystal's, as the mean of its two faces. It's positive where a face would shrink, and x is along the cell's first axis.", "surface_stress_N_per_m": {"xx": 0.25, "yy": 1.46, "xy": 0.47}}, "levels_eV": {"the_top's_vacuum_over_the_bottom's": {"r²SCAN+rVV10": 0.0, "r²SCAN": 0.0, "PBEsol": 0.0, "LDA": 0.0}, "about_the_edges": "Against the vacuum beside each face. The film's own edges are its last filled and first empty levels, wherever in the film they lie. The crystal's edges are those of the bulk, placed by the mean potential at the middle layers' cations, so they leave out surface states and confinement.", "the_film's_own_edges": {"r²SCAN+rVV10": {"top": {"ionisation_energy": 8.44, "electron_affinity": 2.84}, "bottom": {"ionisation_energy": 8.44, "electron_affinity": 2.84}, "gap": 5.6}, "one-shot HSE06": {"top": {"ionisation_energy": 9.25, "electron_affinity": 2.62}, "bottom": {"ionisation_energy": 9.25, "electron_affinity": 2.62}, "gap": 6.63}}, "the_crystal's_edges": {"r²SCAN+rVV10": {"top": {"ionisation_energy": 9.11, "electron_affinity": 1.92}, "bottom": {"ionisation_energy": 9.11, "electron_affinity": 1.92}, "gap": 7.19}, "one-shot HSE06": {"top": {"ionisation_energy": 9.92, "electron_affinity": 1.79}, "bottom": {"ionisation_energy": 9.92, "electron_affinity": 1.79}, "gap": 8.14}}, "change_in_the_crystal's_ionisation_energy_from_the_bare_film_as_the_faces'_mean": {"r²SCAN+rVV10": 1.82, "one-shot HSE06": 1.82, "methods_agree_on_the_sign": "yes"}}, "r²SCAN+rVV10_structure": {"about": "Coordinations are Hoppe's effective ones, with their weighted bond lengths. An anion's charge is Bader's, with its hydrogens'. A face's anions are those down to 1.2 Å under its outer layer of cations.", "space_group_within_0.05_A": "P-1", "its_cut_leaves_two_like_faces": true, "the_crystal": {"coordination": 5.8, "bond_A": 1.899, "bader_charge_e": 2.52, "anions": ["6 O on 4 cations at 1.91 Å, -1.68 e"]}, "layers_of_cations_from_the_top": {"coordination": [5.1, 5.8, 5.8, 5.8, 5.8, 5.8, 5.8, 5.1], "bond_A": [1.924, 1.905, 1.894, 1.899, 1.899, 1.894, 1.905, 1.924], "bader_charge_e": [2.51, 2.52, 2.52, 2.52, 2.52, 2.52, 2.52, 2.51]}, "spacings_between_them_A": [1.423, 2.075, 1.41, 2.058, 1.41, 2.075, 1.423], "their_changes_from_the_crystal's_percent": [0.6, 0.8, -0.4, 0.0, -0.4, 0.8, 0.6], "each_face's_anions_and_any_foreign_ones_inside": {"top": ["1 Cl on 1 cation at 2.21 Å, -0.79 e", "1 O on 3 cations at 1.83 Å, -1.64 e", "2 O on 4 cations at 1.92 Å, -1.68 e", "1 OH on 3 cations at 1.95 Å, -0.90 e"], "bottom": ["1 Cl on 1 cation at 2.21 Å, -0.79 e", "1 O on 3 cations at 1.83 Å, -1.64 e", "2 O on 4 cations at 1.92 Å, -1.68 e", "1 OH on 3 cations at 1.95 Å, -0.90 e"]}, "cell_A": [[4.75, 0.0, 0.0], [0.0, 5.118, 0.0], [0.0, 0.0, 30.2]], "fractional_positions": {"Cl": "0.8057 0.7446 0.7680; 0.1939 0.4295 0.2320", "H": "0.4491 0.6740 0.7333; 0.5505 0.5005 0.2667", "O": "0.3357 0.6001 0.7085; 0.1654 0.1023 0.7055; 0.7968 0.4784 0.6755; 0.6900 0.9794 0.6743; 0.1498 0.8445 0.6366; 0.3428 0.3547 0.6363; 0.8448 0.1843 0.5935; 0.6530 0.6843 0.5928; 0.3057 0.0531 0.5573; 0.1936 0.5527 0.5570; 0.8461 0.9216 0.5224; 0.6535 0.4207 0.5224; 0.3459 0.7538 0.4776; 0.1534 0.2529 0.4776; 0.8059 0.6219 0.4430; 0.6937 0.1215 0.4427; 0.3465 0.4902 0.4072; 0.1546 0.9902 0.4065; 0.6566 0.8198 0.3637; 0.8497 0.3300 0.3634; 0.3095 0.1952 0.3257; 0.2027 0.6961 0.3245; 0.8341 0.0723 0.2945; 0.6638 0.5744 0.2915", "Al": "0.9924 0.7795 0.7013; 0.4814 0.2617 0.6919; 0.9987 0.1953 0.6506; 0.4967 0.7032 0.6484; 0.0000 0.8340 0.5811; 0.5002 0.3351 0.5804; 0.0002 0.2698 0.5342; 0.4992 0.7711 0.5340; 0.5002 0.4035 0.4660; 0.9992 0.9047 0.4659; 0.4993 0.8395 0.4195; 0.9995 0.3406 0.4189; 0.5028 0.4713 0.3516; 0.0008 0.9793 0.3494; 0.5182 0.9129 0.3081; 0.0072 0.3951 0.2987"}}, "run_times": ["a crystal's r²SCAN+rVV10 relaxation in VASP, with steps from PET-MAD (10 atoms): 409 s on 8 vCPUs (AMD EPYC).", "a search of the faces with the learned potential PET-MAD, 7 runs (40 to 44 atoms): 87 to 265 s each on 16 vCPUs (AMD EPYC, Intel Xeon).", "a film's r²SCAN+rVV10 relaxation in VASP, with steps from PET-MAD, 3 runs (40 to 44 atoms): 253 to 369 s each on 16 vCPUs (AMD EPYC).", "relaxations with the learned potential PET-MAD, 4 runs (40 to 44 atoms): 17 to 32 s each on 8 vCPUs (AMD EPYC, Intel Xeon).", "a film's single points in VASP, in r²SCAN+rVV10, r²SCAN, PBEsol and the LDA, with Bader's charges by critic2, 2 runs (40 to 44 atoms): 396 to 476 s each on 16 vCPUs (AMD EPYC).", "a film's one-shot HSE06 single point in VASP, after one in r²SCAN+rVV10, 2 runs (40 to 44 atoms): 690 to 819 s each on 16 vCPUs (AMD EPYC).", "a crystal's single points in VASP, in r²SCAN+rVV10, r²SCAN, PBEsol and the LDA, with Bader's charges by critic2, 2 runs (10 atoms): 185 to 245 s each on 8 vCPUs (AMD EPYC, Intel Xeon).", "a crystal's one-shot HSE06 single point in VASP, after one in r²SCAN+rVV10 (10 atoms): 186 s on 16 vCPUs (AMD EPYC).", "a crystal's one-shot HSE06 single point in VASP, after one in r²SCAN+rVV10 (10 atoms): 212 s on 8 vCPUs (AMD EPYC).", "a molecule's r²SCAN+rVV10 relaxation in VASP, and its single points in the other functionals (2 atoms): 239 s on 16 vCPUs (AMD EPYC)."]}